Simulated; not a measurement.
{"property": "binding of a point defect to a dislocation", "host": "GaAs", "host_structure": "zinc-blende", "dislocation": "perfect 60° dislocation", "burgers_vector": "1/2⟨110⟩, 4.01 Å long", "line": "⟨110⟩", "glide_plane": "{111}", "core": "Ga core", "form": "glide set, with a 5/7 ring and a single period (rings as seen along the line)", "defect": "P in place of Ga", "series": ["Substitutes for Ga, and its vacancy, at the perfect 60° dislocation (Ga core) in GaAs, by defect", "P in place of Ga at the dislocations of GaAs, by dislocation"], "definition": "The defect's energy in the perfect crystal less that at its best place found at the core, each over the same cell without it, so that a positive value means attraction. The defect is defined by the atoms added and removed, and may take any shape. The main value has the Fermi level at the middle of each method's own gap, and on each side the charge that HSE06 makes stable there, among those found. The cores' own bands keep their filling. The guest has left its site and is bonded to Ga, as when it changes places with a neighbour, both at the core and in the perfect crystal. No start had the guest and that neighbour far apart, which may be lower still.", "cell": "A periodic cell of 576 atoms, 16.0 Å long along the line, has two straight dislocations of opposite sign. Each lies 20 Å from the nearest other, and the cell was strained to cancel its mean stress, except along the line. They were begun undissociated, and the cell is too small for widely split partials. The two cores are chemically unlike, and can carry opposite charges, which shifts each one's electrostatic potential. One dislocation takes the defect.", "method": "Plane-wave PAW DFT in our DFT code, at 0 K, with no vibrations or spin–orbit coupling. Every run has a cutoff of 330 eV (the middle of its fade, and below the program's default for many elements), with our DFT code's larger frozen core for As, and Gaussian smearing of 0.01 eV. r²SCAN relaxed the structures, at its own lattice. The values in HSE06 and a dielectric-dependent r²SCAN hybrid (8.6% exact exchange, which is 1/ε∞ in r²SCAN) are single points on those. Each supercell's energy follows our DFT code's search for lower electronic states, magnetic ones included. The reference is a perfect supercell of 576 atoms with the same length along the line. Forces are under 0.02 eV/Å, at the k-point (¼, ¼, ¼). Charged cells have Kumagai and Oba's correction, with r²SCAN's static permittivity (a mean of 13.7), and the two cells are aligned by the potential at the atoms farthest from the cores. A charge counts only where our own test finds its carriers bound to the defect, and not spread through the cell or along a core. A carrier that only a hybrid's own relaxation would trap is missed.", "search": "At the core the learned potential PET-MAD made 56 relaxations, from unlike sites and from random leaps. At each charge of the main search another learned potential relaxed 36 starts. DFT relaxed 23 structures: the lowest of those and some sites picked for their strain or bonding, and at other charges its own lowest and some with a bond opened, and some in which the guest had changed places with a neighbour, on selected bonds only. The perfect crystal was searched likewise, with 18 in DFT, some from such a change of places.", "known_errors": "This kind of calculation missed its small check against measurements. In Si, r²SCAN binds neutral O 44% and neutral B 90% more strongly than measured, and neutral Au 53% more weakly, though measurements average over sites. A weaker check of sites, mostly against images of nitride alloys, passed with 9 of 10: in eight cases in GaN, AlN and diamond (four from one experiment) r²SCAN puts the solute on the observed side of the core, as its size alone would, and in GaN it picks the dislocation that gathers more Al, but not the one that gathers more Mg. Binding energies in other hosts, and the charge levels, are unchecked. In 15 repeats, a cell with 1.8 times the atoms changed r²SCAN's binding by 0.025 eV (3%) on average, and by up to 0.08 eV (20%) for a charged dopant in GaAs. In 5, a longer line changed it by 0.016 eV (1%) on average. In 29 random cases, two searches from different seeds, one twice as wide and neither with exchanges of atoms, gave main values within 0.05 eV in 25. For a vacancy and an interstitial in SiC they differed by 0.6 and 0.7 eV (19 and 66%). In 6 cases the energy at some charge differed by over 0.1 eV, so the other charges and the levels are less sure. On 67 bindings in 14 semiconductors, r²SCAN in VASP differed by 0.024 eV (2%) on average, and at most by 0.18 eV (43%), for Cu in InP. That leaves out five in which VASP ended in another spin state, and those in which it gave no value. In 58 tests of r²SCAN, PBEsol and RPBE on small cells, these settings gave forces within 0.5% of those at 600 eV with the default cores.", "charge": {"at_the_core": 0, "in_the_perfect_crystal": 1}, "binding_energy_eV": {"r²SCAN": 2.53, "HSE06": 2.61, "dielectric-dependent r²SCAN hybrid": 2.62}, "agreement": "All find attraction. They span 0.09 eV, or 3% of their mean size.", "by_charge": {"+2": {"r²SCAN at the core": "1 As + 3 Ga at 2.37–2.41 Å, 0.0 μB, but not stable while the clean core is neutral, so the core itself may hold these carriers", "r²SCAN in the perfect crystal": "1 As + 3 Ga at 2.40–2.45 Å, 0.0 μB"}, "+1": {"r²SCAN at the core": "3 Ga + 1 As at 2.33–2.61 Å, 1.0 μB, and metastable, as freeing carriers to a band gains 1.71 eV", "r²SCAN in the perfect crystal": "3 Ga + 1 As at 2.40–2.50 Å, 1.0 μB"}, "0": {"r²SCAN at the core": "1 As + 3 Ga at 2.31–2.37 Å, 0.0 μB", "r²SCAN in the perfect crystal": "3 Ga + 1 As at 2.36–2.58 Å, 0.0 μB", "binding_eV": {"r²SCAN": 2.59, "HSE06": 2.71}}, "−1": {"r²SCAN at the core": "not calculated", "r²SCAN in the perfect crystal": "3 As at 2.41–2.43 Å, 1.0 μB, and metastable, as freeing carriers to a band gains 0.85 eV"}, "−2": {"r²SCAN at the core": "2 Ga + 1 As at 2.30–2.39 Å, 0.0 μB, but not stable while the clean core is neutral, so the core itself may hold these carriers", "r²SCAN in the perfect crystal": "leaves electrons in a band"}}, "charge_levels": {"about": "Transitions between the charges that count, in eV above the perfect crystal's valence edge, so with no shallow, hydrogen-like ones. HSE06 has only the charges that r²SCAN makes stable, or nearly so, in or near its gap, at the core or in the crystal. The core's are given only within the window in which the clean core stays neutral, as judged by the clean array's bands and by opening or forming a bond to trap two carriers, with like trials of one.", "r²SCAN": {"crystal's_gap": 0.96, "in_the_perfect_crystal": {"+2/+1": 0.16, "+1/0": 0.54}, "window": [0.16, 0.72], "at_the_core": "none found", "binding_eV_with_the_Fermi_level_at_the_window's_ends": [2.21, 2.59]}, "HSE06": {"crystal's_gap": 1.36, "in_the_perfect_crystal": {"+2/+1": 0.44, "+1/0": 0.78}, "window": [0.17, 1.08], "at_the_core": "none found", "binding_eV_with_the_Fermi_level_at_the_window's_ends": [1.82, 2.71]}}, "by_place": {"about": "r²SCAN's binding at each unlike place that it relaxed, with the charge 0 there and in the perfect crystal. In the crystal the guest has changed places with a neighbour, so a place where it has kept its site is omitted, unless that is the best. Where the guest has left its site, x and y are its own, and the volume is that site's.", "columns": ["x from the core's middle (Å)", "y", "the clean site's volume (% over the crystal's)", "nearest atoms", "binding (eV)"], "rows": [[-0.6, 3.3, 16.6, "1 As + 3 Ga at 2.31–2.37 Å", 2.59], [-2.1, -0.2, 16.6, "1 As + 3 Ga at 2.32–2.50 Å", 2.37], [-0.3, 2.6, -6.4, "4 Ga at 2.30–2.48 Å", 1.15]]}, "structures_in_r²SCAN": {"about": "Of the main states. Atoms are given in Å from the guest, with z along the line, and at the core y normal to {111}. The crystal's nearest neighbours are 2.45 Å apart. A Löwdin charge depends on its basis, and suits only a comparison of the two places.", "clean_core": {"period_ang": 4.01, "in_8.02_ang_of_line": {"rings_of_3_4_5_or_7_atoms": {"5": 2, "7": 6}, "atoms_without_their_four_usual_neighbours": {"Ga bonded to 2 As and 1 Ga": 2, "Ga bonded to 3 As and 1 Ga": 2}}, "shortest_and_longest_bonds_ang": {"Ga–As": [2.38, 2.65], "Ga–Ga": [2.42, 2.42]}, "least_and_greatest_bond_angle_deg": [93, 143]}, "at_the_core": {"ang_from_the_core's_middle": 3.3, "side": "the extra half-plane's (compressed)", "clean_site's_Voronoi_volume_percent_over_the_crystal's": 16.6, "clean_site's_neighbours": {"As": 2, "Ga": 1}, "electron's_potential_energy_at_the_clean_site_over_the_far_atoms'_eV": -0.15, "nearest_atoms": "1 As + 3 Ga at 2.31–2.37 Å", "ang_off_its_site": 2.49, "host_atoms_that_moved_over_0.3_bonds": 1, "Lowdin_charge_e": 0.02, "moment_added_to_the_cell_muB": 0.0, "shape": "The guest has left its site and is bonded to Ga, as when it changes places with a neighbour. The clean site is the one that it has left.", "atoms": ["P 0.00 0.00 0.00", "As 0.43 -2.26 -0.08", "Ga 2.22 0.74 -0.27", "Ga -1.07 0.70 -1.98", "Ga -1.10 0.68 1.98", "As 3.25 -0.14 1.70", "As -3.24 -0.31 -1.80", "Ga 2.65 -2.46 1.29", "As -1.15 3.09 2.00", "As 2.24 3.13 -0.20", "Ga 0.47 -2.42 -2.97", "As -1.58 -3.48 0.54", "As -1.16 3.11 -1.99", "As -3.27 -0.28 2.20", "As 0.03 -0.10 3.96", "As 0.03 -0.19 -3.96", "As 3.30 -0.18 -2.28", "Ga -2.86 -2.75 -1.52"]}, "in_the_perfect_crystal": {"nearest_atoms": "3 Ga + 1 As at 2.40–2.50 Å", "ang_off_its_site": 2.56, "host_atoms_that_moved_over_0.3_bonds": 1, "Lowdin_charge_e": -0.03, "moment_added_to_the_cell_muB": 1.0, "guest's_Hirshfeld_moment_muB": 0.17, "charge_correction_eV": 0.05, "shape": "The guest has left its site and is bonded to Ga, as when it changes places with a neighbour.", "atoms": ["P 0.00 0.00 0.00", "Ga -1.14 0.71 -1.98", "Ga 2.29 0.71 0.00", "Ga -1.14 0.71 1.98", "As 0.00 -2.50 0.00", "As -1.15 3.17 -2.00", "As -1.15 3.17 2.00", "As 2.31 3.17 0.00", "As -3.46 -0.10 -2.00", "As -3.46 -0.10 2.00", "As 3.46 -0.10 -2.00", "As 0.00 -0.10 -4.00", "As 3.46 -0.10 2.00", "As 0.00 -0.10 4.00", "As -2.38 -3.41 0.00", "As 1.19 -3.41 -2.07", "As 1.20 -3.41 2.07"]}}, "run_times": ["r²SCAN relaxation of the host alone in the dipole's cell, with a search for lower electronic states, in our DFT code (576 atoms): 45 s on one H200.", "a search of a defect's sites and shapes, with the learned potential PET-MAD, 2 runs (576 atoms): 173 to 205 s each on 16 vCPUs (AMD EPYC, Intel Xeon).", "r²SCAN relaxation of the defect in the dipole's cell, with a search for lower electronic states, in our DFT code, 23 runs (576 atoms): 52 to 278 s each on one H100.", "relaxations with a learned potential, and not DFT, 9 runs (576 atoms): 2 to 15 s each on one shared H100.", "r²SCAN relaxation of the host after the guest has left, in the dipole's cell, with a search for lower electronic states, in our DFT code, 5 runs (576 atoms): 49 to 76 s each on one H100.", "HSE06 single point of the defect in the dipole's cell, with a search for lower electronic states, in our DFT code, 2 runs (576 atoms): 100 s each on one H100.", "HSE06 single point of the host alone in the dipole's cell, with a search for lower electronic states, in our DFT code (576 atoms): 92 s on one H200.", "r²SCAN relaxation of carriers that the clean core traps, in the dipole's cell, with a search for lower electronic states, in our DFT code, 5 runs (576 atoms): 67 to 129 s each on one H100.", "r²SCAN relaxation of carriers that the clean core traps, in the dipole's cell, with a search for lower electronic states, in our DFT code (576 atoms): 73 s on one H200.", "dielectric-dependent r²SCAN hybrid single point of the defect in the dipole's cell, with a search for lower electronic states, in our DFT code (576 atoms): 131 s on one H100.", "dielectric-dependent r²SCAN hybrid single point of the host alone in the dipole's cell, with a search for lower electronic states, in our DFT code (576 atoms): 111 s on one H200.", "r²SCAN relaxation of the host alone in the perfect supercell, with a search for lower electronic states, in our DFT code (576 atoms): 41 s on one H100.", "r²SCAN relaxation of the defect in the perfect supercell, with a search for lower electronic states, in our DFT code, 18 runs (576 atoms): 46 to 202 s each on one H100.", "HSE06 single point of the defect in the perfect supercell, with a search for lower electronic states, in our DFT code, 3 runs (576 atoms): 94 to 111 s each on one H100.", "HSE06 single point of the host alone in the perfect supercell, with a search for lower electronic states, in our DFT code (576 atoms): 87 s on one H200.", "dielectric-dependent r²SCAN hybrid single point of the defect in the perfect supercell, with a search for lower electronic states, in our DFT code (576 atoms): 132 s on one H100.", "dielectric-dependent r²SCAN hybrid single point of the host alone in the perfect supercell, with a search for lower electronic states, in our DFT code (576 atoms): 114 s on one H200."]}